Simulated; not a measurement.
{"formula": "Zr3O3N2", "space_group": "Cm", "property": "quasiparticle band gap", "method": {"name": "G₀W₀ from r²SCAN, without phonons or spin–orbit coupling, but for the values that name the coupling", "program": "dft", "known_error": "In our tests on 47 oxides of early transition metals, G₀W₀ from r²SCAN was nearly always too wide: by 0.3 eV on average against ten band gaps, and by 1.2 against 37 edges of absorption. With Ti, V or Cr that is probably partly because our basis is incomplete."}, "notes": ["For the gap with spin–orbit coupling, each band edge is moved as the coupling moves it in r²SCAN.", "Excitons absorb light below this gap: by some tens of meV in a covalent semiconductor, by up to several tenths of an eV in an oxide, and by 1 to 4 eV where molecular ions or separate groups, such as NO₂⁻ or VO₄³⁻, hold them.", "The DFT code gives the quasiparticle levels, and our own scripts extrapolate them in plane waves and k-points and interpolate them onto a denser mesh of k-points.", "Coordinates of k are in the reciprocal axes of the conventional cell."], "structure": {"cell": {"a": 10.599, "b": 4.053, "c": 10.655, "beta": 90.39}, "sites": [["Zr", "2a", 0, 0, 0], ["Zr", "2a", 0.0025, 0, 0.3707], ["Zr", "2a", 0.0473, 0, 0.6823], ["Zr", "2a", 0.665, 0, 0.1903], ["Zr", "2a", 0.7147, 0, 0.4939], ["Zr", "2a", 0.7173, 0, 0.8711], ["O", "2a", 0.5504, 0, 0.0058], ["O", "2a", 0.6104, 0, 0.6866], ["O", "2a", 0.8093, 0, 0.046], ["O", "2a", 0.8124, 0, 0.3187], ["O", "2a", 0.8975, 0, 0.8155], ["O", "2a", 0.9018, 0, 0.5503], ["N", "2a", 0.0934, 0, 0.1785], ["N", "2a", 0.1531, 0, 0.8607], ["N", "2a", 0.1578, 0, 0.516], ["N", "2a", 0.5596, 0, 0.3595]], "relaxed_in": "r²SCAN", "starting_structure": "a calculated one from the Materials Project"}, "values": {"band_gap_eV": 4.16, "gap_type": "indirect", "valence_top_at": "near k = (0.02, 0.19, −0.45)", "conduction_bottom_at": "zone-boundary point k = (1, 0, 0)", "least_direct_gap_eV": 4.4, "least_direct_gap_at": "near k = (0.58, 0, 0.06)", "numerical_error_eV": 0.07, "quasiparticle_weight_at_valence_top": 0.77, "quasiparticle_weight_at_conduction_bottom": 0.8, "gap_between_the_same_states_in_r²SCAN_eV": 3.08, "gap_between_the_same_states_with_bare_exchange_eV": 11.8, "band_gap_with_spin_orbit_eV": 4.15, "valence_top_with_spin_orbit_at": "near k = (0, 0.19, 0.5)", "least_direct_gap_with_spin_orbit_eV": 4.4}, "ground_state": {"method": "r²SCAN", "program": "dft", "energy_above_hull_meV_per_atom": 3, "band_gap_eV": 3.08, "magnetic_order": "none"}, "notes_on_the_results": {"notes": ["On 24 k-points, with the screening and the empty bands cut off at 100 eV, G₀W₀'s gap is an unconverged 3.88 eV. Extrapolating the mesh, from 12 and 24 points, changes that by −0.01 eV. Extrapolating the basis, by runs with harder PAW files and cutoffs of up to 260 eV on a coarser mesh, and by a remainder that is fitted to higher cutoffs in small cells, changes it by +0.29 eV. An edge lies between the mesh's points, where the correction is interpolated. The numerical error is about ±0.07 eV, mostly from the basis.", "Spin–orbit coupling changes r²SCAN's gap by under 0.02 eV."]}, "run_times": {"this_property": ["G₀W₀@r²SCAN quasiparticle energies with their ground state, 4 runs (16 atoms): from 17 s (4 k-points, 584 bands, 100 eV screening cutoff) to 65 s (12 k-points, 584 bands, 100 eV screening cutoff) on 4 vCPUs (AMD EPYC), summing to 2.8 min.", "G₀W₀@r²SCAN quasiparticle energies with their ground state, 2 runs (16 atoms): 49 s (24 k-points, 584 bands, 100 eV screening cutoff) and 75 s (4 k-points, 2,242 bands, 260 eV screening cutoff) on 16 vCPUs (AMD EPYC).", "r²SCAN single point with band energies, 2 runs (16 atoms, 48 k-points): 14 s (bands at 8 k-points) and 14 s (bands at 2 k-points) on 4 vCPUs (AMD EPYC).", "r²SCAN+SOC single point with band energies (16 atoms, 48 k-points, with a search for the band edges over many further k-points): 35 s on 16 vCPUs (AMD EPYC).", "Together these used 55 vCPU-minutes."]}}